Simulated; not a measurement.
{"formula": "YRh2Ga", "space_group": "Fm-3m", "property": "optical response and colour of a metal", "method": {"name": "r²SCAN", "program": "our DFT code", "known_error": "In our tests on 21 metals, its reflectance near 633 nm missed the measured one by 4 percentage points in the median, but by 19 to 28 in copper, TiN and AuAl₂, and in an earlier test by 38 in VN."}, "notes": ["The spectrum is that of independent particles, without local fields or spin–orbit coupling. The free electrons' damping isn't calculated, but taken as 0.1 eV. The transitions between bands are smeared by 0.1 eV, and their lifetimes, which would smooth peaks and dips, are left out.", "A reflectance is a flat surface's at normal incidence, and the colour is that of its mirror reflection in daylight. They and ε are means over polarisations. The film is free-standing and has that mean ε, and the sunlight is AM1.5G. The sphere is far smaller than the wavelength, and a value for a range is a mean over photon energy. The dip is the lowest clear local minimum from 390 to 750 nm, and its place is only rough.", "The lowest plasmon is taken as the first energy at which ε₁ rises through zero with an ε₂ under 2, or under 5 if that zero is sharp. The strongest peak of energy loss can lie far higher. Over 8 eV ε₁ often grazes zero, so the plasmon can be many eV wide, and another zero could have counted. Its energy hasn't been tested against measurement."], "structure": {"cell": {"a": 6.411}, "sites": [["Y", "4a", 0, 0, 0], ["Rh", "8c", 0.25, 0.25, 0.25], ["Ga", "4b", 0.5, 0.5, 0.5]], "relaxed_in": "r²SCAN", "starting_structure": "a calculated one from the Materials Project"}, "values": {"unscreened_plasma_energy_of_free_electrons_eV": 2.75, "lowest_plasmon_eV": 14.45, "interband_onset_eV": null, "reflectance_percent": {"450 nm": 48, "550 nm": 40, "633 nm": 52, "650 nm": 57}, "permittivity_at_633_nm": {"ε1": -3.8, "ε2": 12}, "dip_in_reflectance": {"wavelength_nm": 570, "reflectance_percent": 38}, "interband_ε2": {"0.5 eV": 59, "0.75 eV": 52, "1 eV": 43, "1.25 eV": 36, "1.5 eV": 32, "2 eV": 11, "3 eV": 13, "5 eV": 8.4}, "plasmonic_quality_−ε1/ε2_at_633_nm": 0.33, "colour_CIELAB": {"L*": 71, "a*": 6, "b*": -6, "C*": 8}, "sunlight_absorbed_by_an_opaque_piece_percent": 44, "daylight_through_a_10_nm_film_percent": 35, "absorption_of_a_small_sphere_in_water_um2_per_um3": {"400 to 700 nm": 16, "700 to 1350 nm": 4.4}, "mean_interband_ε2_from_800_to_2500_nm": 43}, "ground_state": {"method": "r²SCAN", "program": "our DFT code", "energy_above_hull_meV_per_atom": 59, "magnetic_order": "none"}, "repeats": [{"of": "a metal's optical spectrum", "report": ["Where the record gives no value, any figure that this repeat has for it isn't a value either.", "Optical spectrum by independent particles, in VASP with r²SCAN, on the structure that r²SCAN relaxed in our DFT code, without local fields or spin–orbit coupling. It takes from our DFT code what the highest bands add to ε₁. The free electrons' damping isn't calculated, but taken as 0.1 eV. VASP smears the transitions by 0.13 eV, against 0.1 in our DFT code, so more of the lowest ones' absorption can show at 0.5 eV.", "The free electrons' plasma energy is 2.65 eV. The mean ε₁ first rises through zero at 0.36 eV, but with an ε₂ of 74 that is too damped to count as a plasmon. The lowest zero that is sharp, or has little loss, is the plasmon at 14.37 eV.", "The transitions between bands give a mean ε₂ of 67 at 0.5 eV, 42 at 1 eV, 11 at 2 eV, 13 at 3 eV and 8.4 at 5 eV. Up to 8 eV, it has peaks of 17 at 2.6 eV and 9.6 at 5.8 eV. It is already over 1 at 0.3 eV, the lowest energy that is looked at, so no onset is given. A clear window, in which it stays under 1 just above the plasmon, is looked for only where the plasmon lies under 5 eV.", "At 633 nm (1.96 eV) the mean ε is −3.8 + 12i, so that −ε₁/ε₂ is 0.32, and a flat surface reflects 53%, as a mean over polarisations.", "It reflects 48% at 450 nm, 41% at 550 nm and 57% at 650 nm, with a dip to 39% at 574 nm. In daylight that is a lightness L* of 72, with a* = 5 (red is positive and green negative) and b* = −5 (yellow is positive and blue negative), for a chroma of 7.", "An opaque piece absorbs 44% of sunlight (AM1.5G), and a free film 10 nm thick would pass 34% of daylight.", "A sphere of it in water, far smaller than the wavelength, has a cross-section for absorption, in μm² for each μm³, of 16 from 400 to 700 nm and 4.5 from 700 to 1350 nm, as means over photon energy. Between 0.5 and 5 eV its most prominent peak is at 4.26 eV, where it is 54 and ε is −0.56 + 7.2i. The sphere's plasmon needs ε₁ near −3.5 and a small ε₂.", "From 800 to 2500 nm the transitions between bands give a mean ε₂ of 43. Within that range their ε₂ is 67 at 0.5 eV, 54 at 0.75 eV, 42 at 1 eV, 36 at 1.25 eV and 32 at 1.5 eV.", "These values are from the mean of the spectra on several k-meshes, whose plasma energies are 2.6, 2.6 and 2.7 eV."]}], "notes_on_the_results": {"notes": ["The mean ε₁ first rises through zero at 0.40 eV, but with an ε₂ of 78 that is too damped to count as a plasmon. The lowest zero that is sharp, or has little loss, is the plasmon at 14.45 eV.", "Up to 8 eV, the mean ε₂ of the transitions between bands has local peaks of 18 at 2.6 eV and 9.7 at 5.8 eV. It is already over 1 at 0.3 eV, the lowest energy that is looked at, so no onset is given. A clear window, in which it stays under 1 just above the plasmon, is looked for only where the plasmon lies under 5 eV.", "Between 0.5 and 5 eV, a small sphere of it in water absorbs with its most prominent peak at 4.26 eV, where its cross-section for each volume is 55 μm² per μm³ and ε is −0.60 + 7.2i. The sphere's plasmon needs ε₁ near −3.5 and a small ε₂.", "The remaining notes are on the crystal's structure and ground state.", "The crystal lies 59 meV per atom above another structure of this formula, one from Alexandria in space group R-3m."]}, "run_times": {"this_property": ["Our DFT code, r²SCAN single point with independent-particle optics (4 atoms, 1,024 k-points, 66 bands, k·p interpolation between the k-points): 28 s on 4 vCPUs (Intel Xeon)."]}}